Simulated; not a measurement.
{"formula": "Y2V2Co15", "space_group": "R-3m", "property": "plasma frequency and Fermi velocity", "method": {"name": "r²SCAN", "program": "The DFT code and BoltzTraP2 26.3.1", "known_error": "In our tests on 28 metals, its plasma frequencies missed the measured ones by 13% in the median and were mostly too high, most of all in the magnets Fe and FeSn, at 1.7 and 2.6 times the measured."}, "notes": ["BoltzTraP2 interpolated the bands from 672 irreducible k-points. The sums over the Fermi surface are at 300 K, without spin–orbit coupling. The plasma frequency is Drude's, unscreened. All electrons are taken to have one mean free path λ, which isn't calculated. Correlations that make electrons heavier are left out.", "These are the figures of the magnetic order that is given, and can change much with that order.", "The remaining notes are on the crystal's structure and ground state.", "r²SCAN puts the magnetic metals Cr, Fe and Co too low in energy beside many of their compounds, so one that has been made can seem unstable, most of all where that element is among its competing phases.", "r²SCAN can give a metal moments that are too large, or that the real one lacks, and can choose the wrong order."], "values": {"plasma_frequency_eV": 2.18, "rms_fermi_velocity_1e5_m_per_s": 1.87, "resistivity_times_mean_free_path_1e-16_ohm_m2": 24.2, "spin_polarisation_of_current_percent": 42}, "structure": {"cell": {"a": 8.315, "c": 12.138}, "sites": [["Y", "6c", 0, 0, 0.347], ["V", "6c", 0, 0, 0.0928], ["Co", "9d", 0.5, 0, 0.5], ["Co", "18f", 0.2918, 0, 0], ["Co", "18h", 0.1671, 0.8329, 0.1794]], "relaxed_in": "r²SCAN", "starting_structure": "a calculated one from the Alexandria database"}, "ground_state": {"method": "r²SCAN", "program": "dft", "energy_above_hull_meV_per_atom": 21, "magnetic_order": "ferrimagnetic"}, "notes_on_the_results": {"notes": ["The resistivity times λ is 23.2 × 10⁻¹⁶ Ω m² in the ab plane and 26.5 along c, with a harmonic mean of 24.2.", "The mean plasma frequency is 1.84 eV for the majority spin and 1.18 eV for the minority spin, which add in squares. In these sums the two spins have 0.16 and 0.50 states per eV and atom, with root-mean-square velocities of 3.23 and 1.16 × 10⁵ m/s. With one relaxation time, the current's spin polarisation is 42%, in favour of the majority spin."]}, "run_times": {"this_property": ["r²SCAN single point with band energies, 13 runs (19 atoms, 400 k-points, spin-polarised): from 25 s (bands at 50 k-points) to 1.9 min (bands at 224 k-points) on 16 vCPUs, summing to 12 min.", "BoltzTraP2, band interpolation and Boltzmann transport, 4 runs (19 atoms): from 6 s (25 bands, 50 irreducible k-points) to 13 s (26 bands, 672 irreducible k-points) on 4 vCPUs, summing to 32 s.", "Together these used 3.1 vCPU-hours."]}}